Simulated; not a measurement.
{"formula": "MnFe(PO4)2", "space_group": "Pmc2_1", "property": "effective masses", "method": {"name": "r²SCAN+U without spin–orbit coupling or phonons, as the bare bands' conductivity masses, averaged over each edge's carriers at 300 K", "program": "The DFT code and BoltzTraP2 26.3.1", "known_error": "We have no test on magnets, whose masses depend strongly on the functional and the U."}, "notes": ["A carrier's mass is the harmonic mean over directions.", "The distance to the next band is the least at one k-point, among the states within 0.1 eV of the edge.", "The moments are held in their order, which a real crystal may have lost at 300 K. Another order, even of nearly the same energy, can halve or double a heavy mass.", "Values are capped at 50 mₑ. A heavier mass is only rough, and the interpolation's noise can make it far too light.", "These masses can depend strongly on the U, and with the same U two codes differed by a quarter in one of our tests. Real carriers in such a crystal may hop as small polarons, which are left out.", "Coordinates of k are in the reciprocal axes of the conventional cell.", "The remaining notes are on the crystal's structure and ground state.", "In our tests on oxides, the gap in r²SCAN with a U missed measured ones by 0.5 eV on average, and was about as often too wide as too narrow.", "r²SCAN+U can choose the wrong magnetic order, or give one to a crystal that really has none."], "caution": "Some of these results are doubtful; see the notes after them.", "values": {"electron_mass_mₑ": 2.4, "electron_masses_by_direction_mₑ": {"along a": 0.98, "along b": 7.3, "along c": 11}, "electron_density_of_states_mass_mₑ": 3.1, "effective_density_of_conduction_states_at_300_K_per_cm3": 1.4e+20, "conduction_bottom_at": "zone-boundary point k = (0, 0.5, 0.5)", "distance_to_the_next_conduction_band_of_its_spin_eV": 0.9, "hole_mass_mₑ": 1.7, "hole_masses_by_direction_mₑ": {"along a": 0.63, "along b": 5.5, "along c": "over 50"}, "hole_density_of_states_mass_mₑ": 3.6, "effective_density_of_valence_states_at_300_K_per_cm3": 1.7e+20, "valence_top_at": "zone-boundary point k = (0, 0.5, 0.5)", "distance_to_the_next_valence_band_of_its_spin_eV": 0.37}, "structure": {"cell": {"a": 5.86, "b": 4.799, "c": 9.739}, "sites": [["Mn", "2a", 0, 0.1716, 0], ["Fe", "2b", 0.5, 0.3088, 0.4406], ["P", "2a", 0, 0.3513, 0.3136], ["P", "2b", 0.5, 0.1411, 0.1249], ["O", "2a", 0, 0.0355, 0.3385], ["O", "2a", 0, 0.3977, 0.1583], ["O", "2b", 0.5, 0.0803, 0.2772], ["O", "2b", 0.5, 0.4512, 0.0986], ["O", "4c", 0.206, 0.4964, 0.3835], ["O", "4c", 0.2971, -0.0087, 0.0508]], "relaxed_in": "r²SCAN+U (U = 1.7 eV on Mn and 2.5 eV on Fe)", "starting_structure": "a calculated one from the Materials Project"}, "ground_state": {"method": "r²SCAN+U", "program": "dft", "energy_above_hull_meV_per_atom": 11, "magnetic_order": "antiferromagnetic"}, "notes_on_the_results": {"notes": ["Holes, whose edge lies at the zone-boundary point k = (0, 0.5, 0.5): 0.63 mₑ along a, 5.55 along b and 220 along c, with a harmonic mean of 1.69. Their density-of-states mass, with all bands and valleys, is 3.64 mₑ. At the edge's own wavevector, the next band of its spin lies 0.50 eV lower. Among the states within 0.1 eV of the edge, that vertical distance falls to about 0.37 eV.", "The gap of these bands, 1.49 eV, is well under HSE06's, 2.88, but HSE06 can overstate the gaps of such compounds, so either may be the nearer."]}, "run_times": {"this_property": ["r²SCAN+U single point with band energies, 5 runs (24 atoms, 144 k-points, spin-polarised): from 43 s (bands at 259 k-points) to 1.8 min (bands at 320 k-points) on 16 vCPUs, summing to 6.1 min.", "BoltzTraP2, band interpolation and Boltzmann transport (24 atoms, 6 bands, 525 irreducible k-points): 5 s on 4 vCPUs (Intel Xeon).", "Together these used 98 vCPU-minutes."]}}